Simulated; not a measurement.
{"formula": "Nb6Mo5Zn", "space_group": "Immm", "property": "relaxed structure and formation energy", "method": {"name": "r²SCAN", "program": "dft", "known_error": "On alloys and other crystals with few anions or none in our tests, it missed measured formation enthalpies by 0.05 eV per atom and volumes by 1.5% on average. Its competing phases and elements may have used any of our builds. Put on one zero, their energies agreed within 0.13 meV per atom in nine of ten, but about one magnetic run in fifty ended in another state."}, "notes": ["A learned potential took the relaxation's first steps, and DFT finished it. No distortion of lower symmetry was looked for, except any that an order of spins or orbitals brings, so the crystal may be unstable against one.", "The hull is built from a list of measured and predicted phases of these elements, in the same method. Most of those were relaxed by a learned potential and then loosely by DFT, which in a few left the potential's cell as it was.", "In our tests the cohesive energies of 22 transition metals missed by 0.4 eV per atom on average, and a compound carries its elements' errors in proportion.", "The states at the Fermi level are averaged over about 0.1 eV.", "A label such as Nb1 counts that element's sites, in the structure's order.", "The formation energy is relative to bcc Nb, bcc Mo and hcp Zn.", "Our list of phases has no other structure of this formula, so none was compared."], "structure": {"cell": {"a": 4.523, "b": 6.455, "c": 13.661}, "sites": [["Nb", "4g", 0, 0.2424, 0], ["Nb", "8l", 0, 0.2523, 0.332], ["Mo", "2b", 0, 0.5, 0.5], ["Mo", "4i", 0, 0, 0.1679], ["Mo", "4j", 0.5, 0, 0.3388], ["Zn", "2c", 0.5, 0.5, 0]], "relaxed_in": "r²SCAN", "before_relaxation": {"source": "a calculated one from the Alexandria database", "space_group": "Immm", "cell": {"a": 4.551, "b": 6.484, "c": 13.761}, "sites": [["Nb", "4g", 0, 0.2416, 0], ["Nb", "8l", 0, 0.2525, 0.3319], ["Mo", "2b", 0, 0.5, 0.5], ["Mo", "4i", 0, 0, 0.1679], ["Mo", "4j", 0.5, 0, 0.3385], ["Zn", "2c", 0.5, 0.5, 0]]}}, "values": {"formation_energy_eV_per_atom": -0.098, "energy_above_hull_meV_per_atom": 43, "cohesive_energy_eV_per_atom": 5.78, "band_gap_eV": 0.0, "states_at_fermi_level_per_eV_per_atom": 0.6, "unenhanced_sommerfeld_coefficient_mJ_per_K2_per_mol_of_atoms": 1.41, "density_g_per_cm3": 9.18, "volume_Å3_per_atom": 16.62, "magnetic_order": "none", "dimensions_of_bonding": 3, "is_polar": false, "nearest_neighbours_Å": {"Nb–Mo": 2.75, "Nb–Zn": 2.81}, "neighbours": {"Nb1": "6 Mo (2 at 2.75, 2 at 2.76 and 2 at 2.78 Å), 2 Zn at 2.81 Å and 6 Nb (1 at 3.13, 4 at 3.22 and 1 at 3.33 Å)", "Nb2": "7 Mo at 2.77 to 2.83 Å, 1 Zn at 2.81 Å and 6 Nb at 3.18 to 3.26 Å", "Mo1": "8 Nb (4 at 2.75 and 4 at 2.80 Å), 4 Mo at 3.22 Å and 2 Zn at 3.23 Å", "Mo2": "8 Nb (6 at 2.77 and 2 at 2.78 Å) and 6 Mo (2 at 3.22, 2 at 3.23 and 2 at 3.25 Å)", "Mo3": "8 Nb (2 at 2.76, 4 at 2.79 and 2 at 2.83 Å), 2 Zn at 3.16 Å and 4 Mo (2 at 3.23 and 2 at 3.25 Å)", "Zn": "8 Nb at 2.81 Å and 6 Mo (4 at 3.16 and 2 at 3.23 Å)"}, "lowest_mixture_of_other_formulas": [{"formula": "NbMo", "space_group": "Pm-3m", "share_of_atoms": 0.738, "formation_energy_eV_per_atom": -0.13, "structure_is_from": "OQMD"}, {"formula": "Nb6Zn7", "space_group": "R-3m", "share_of_atoms": 0.155, "formation_energy_eV_per_atom": -0.204, "structure_is_from": "the Materials Project"}, {"formula": "Nb5Mo4", "space_group": "P-3m1", "share_of_atoms": 0.107, "formation_energy_eV_per_atom": -0.125, "structure_is_by_analogy": true}], "energy_above_that_mixture_meV_per_atom": 43}, "notes_on_the_results": {"notes": ["No lower state came from starting with parallel or opposed spins."]}, "run_times": {"relaxation_and_ground_state": ["The learned potential PET-MAD, first guess at the structure, which DFT may not use (12 atoms): 12 s on 4 vCPUs (AMD EPYC).", "r²SCAN single point, 10 runs (12 atoms): from 10 s to 23 s (both of those: 160 k-points, spin-polarised, light settings) on 4 vCPUs (AMD EPYC), summing to 2.9 min.", "r²SCAN single point (12 atoms, 480 k-points): 11 s on 16 vCPUs (AMD EPYC).", "r²SCAN relaxation, 2 runs (12 atoms): 10 s (192 k-points, 5 steps) and 14 s (480 k-points, 4 steps) on 16 vCPUs (AMD EPYC).", "r²SCAN single point with band energies (12 atoms, 240 k-points, bands at 193 k-points): 17 s on 16 vCPUs (AMD EPYC).", "Together these used 26 vCPU-minutes."]}}